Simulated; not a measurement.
{"formula": "Ru2SeS3", "space_group": "P2_1", "property": "surface energy and band edges", "of": {"face": "(1 0 0)", "terminations": ["SeS, with 2 Ru at 0.67 Å beneath it as cut", "2 S, with Ru at 0.60 Å beneath it as cut"]}, "method": {"name": "r²SCAN on a slab, with HSE06 for the band edges that are marked so", "program": "dft", "known_error": "In our tests on ten faces, ionisation energies were on average 0.4 eV off in HSE06 and 0.8 in r²SCAN, and up to 1.1 and 1.7 too low (MgO), and seven faces' affinities 0.3 and 0.4 eV off on average, and up to 0.9 and 1.2; the surface energy is untested."}, "notes": ["The band edges are the crystal's own, and leave out the face's states in the gap, which either side may hold.", "The cut breaks 9.2 Ru–S (2.35 to 2.39 Å) and 3.1 Ru–Se (2.44 Å) bonds per nm², for the two new faces together.", "The slab's two sides differ, so its energy and stress are their means, and any pair of numbers is in the order of the terminations.", "The slab is bare and stoichiometric. A learned potential (PET-OMat) chose its cut and starting positions, from which r²SCAN relaxed it, with its middle held. A reconstruction may have been missed."], "values": {"mean_surface_energy_J_per_m2": 1.18, "ionisation_energy_eV": [5.31, 5.43], "electron_affinity_eV": [4.6, 4.72], "ionisation_energy_hse06_eV": [5.79, 5.92], "electron_affinity_hse06_eV": [4.27, 4.4], "filled_surface_states_above_valence_top_eV": 0.26, "mean_tensile_surface_stress_averaged_over_directions_N_per_m": 0.3, "outer_atoms_move_out_from_slab_middle_A": [{"Se": 0.05, "S": -0.04}, {"S": -0.07}]}, "structure": {"cell": {"a": 5.72, "b": 5.721, "c": 5.724, "beta": 90.69}, "sites": [["Ru", "2a", -0.0001, 0, 0.2594], ["Ru", "2a", 0.4925, 0.5082, 0.2515], ["Se", "2a", 0.1172, 0.8889, 0.8667], ["S", "2a", 0.1155, 0.6205, 0.3681], ["S", "2a", 0.3869, 0.1188, 0.3642], ["S", "2a", 0.3878, 0.3928, 0.8591]], "relaxed_in": "r²SCAN", "starting_structure": "a calculated one from the Materials Project", "slab": {"atoms": 36, "thickness_A": 17.2, "surface_cell": {"a": 5.72, "b": 5.72, "gamma": 90.0}}}, "ground_state": {"method": "r²SCAN", "program": "dft", "energy_above_hull_meV_per_atom": 25, "magnetic_order": "none"}, "notes_on_the_results": {"notes": ["The band edges in HSE06 rest on its gap for the crystal, of 1.52 eV. In our tests on eight semiconductors of Ru or Ir, HSE06's gaps were 0.3 eV wider than measured on average, and r²SCAN's were the nearer in six.", "The remaining notes are on the crystal's structure and ground state.", "At its size, the gap in r²SCAN is typically 20 to 40% too narrow, by our tests, and can be under half the real one."]}, "run_times": {"this_property": ["The learned potential PET-OMat, first guess at the structure, which DFT may not use (12 atoms): 14 s on 4 vCPUs (AMD EPYC).", "The learned potential PET-OMat, screening and relaxations of candidate slabs, 3 runs (at most 128 atoms): from 52 s (1 face) to 5.1 min (12 faces) on 16 vCPUs, summing to 6.9 min.", "r²SCAN relaxation in a fixed cell, 6 runs (16 k-points, cell with vacuum): from 14 s (24 atoms, 5 steps) to 42 s (36 atoms, 5 steps) on 16 vCPUs, summing to 2.3 min.", "r²SCAN single point, 7 runs: from 19 s (12 atoms, 150 k-points) to 67 s (24 atoms, 25 k-points, cell with vacuum) on 4 vCPUs (Intel Xeon), summing to 3.5 min.", "r²SCAN single point, 7 runs (25 k-points, cell with vacuum): from 8 s (24 atoms) to 48 s (36 atoms) on 16 vCPUs, summing to 2.8 min.", "r²SCAN single point with band energies, 3 runs (36 atoms, 25 k-points, cell with vacuum): from 60 s to 1.8 min (both of those: bands at 38 k-points) on 16 vCPUs (Intel Xeon), summing to 4.3 min.", "r²SCAN single point with band energies, 2 runs (12 atoms, bands at 1 k-point): 28 s (90 k-points) and 32 s (5×5×5 k-mesh) on 4 vCPUs (Intel Xeon).", "HSE06 single point with band energies (12 atoms, 90 k-points, bands at 3 k-points): 30 s on 16 vCPUs (Intel Xeon).", "HSE06 single point, 3 runs (24 atoms, 9 k-points, cell with vacuum): 23 to 27 s each on 16 vCPUs (AMD EPYC), summing to 76 s.", "Together these used 5.1 vCPU-hours.", "These runs were for 3 cuts of its faces together."]}}